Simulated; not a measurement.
{"formula": "Y4AgZn3", "space_group": "P4/mmm", "property": "optical response and colour of a metal", "method": {"name": "r²SCAN", "program": "dft", "known_error": "In our tests on 21 metals, its reflectance near 633 nm missed the measured one by 4 percentage points in the median, but by 19 to 28 in copper, TiN and AuAl₂, and in an earlier test by 38 in VN."}, "notes": ["The spectrum is that of independent particles, without local fields or spin–orbit coupling. The free electrons' damping isn't calculated, but taken as 0.1 eV. The transitions between bands are smeared by 0.1 eV, and their lifetimes, which would smooth peaks and dips, are left out.", "A reflectance is a flat surface's at normal incidence, and the colour is that of its mirror reflection in daylight. They and ε are means over polarisations. The film is free-standing and has that mean ε, and the sunlight is AM1.5G. The sphere is far smaller than the wavelength, and a value for a range is a mean over photon energy. The dip is the lowest clear local minimum from 390 to 750 nm, and its place is only rough.", "The lowest plasmon is taken as the first energy at which ε₁ rises through zero with an ε₂ under 2, or under 5 if that zero is sharp. The strongest peak of energy loss can lie far higher. Over 8 eV ε₁ often grazes zero, so the plasmon can be many eV wide, and another zero could have counted. Its energy hasn't been tested against measurement."], "values": {"unscreened_plasma_energy_of_free_electrons_eV": 3.67, "least_unscreened_plasma_energy_over_polarisations_eV": 3.34, "polarisation_of_plasmon_and_onset": "across c", "lowest_plasmon_eV": 12.2, "interband_onset_eV": null, "reflectance_percent": {"450 nm": 45, "550 nm": 47, "633 nm": 50, "650 nm": 50}, "permittivity_at_633_nm": {"ε1": -0.58, "ε2": 15}, "dip_in_reflectance": {"wavelength_nm": 390, "reflectance_percent": 44}, "interband_ε2": {"0.5 eV": 39, "0.75 eV": 32, "1 eV": 23, "1.25 eV": 17, "1.5 eV": 19, "2 eV": 15, "3 eV": 12, "5 eV": 4.4}, "plasmonic_quality_−ε1/ε2_at_633_nm": 0.04, "colour_CIELAB": {"L*": 74, "a*": 1, "b*": 3, "C*": 3}, "sunlight_absorbed_by_an_opaque_piece_percent": 46, "daylight_through_a_10_nm_film_percent": 32, "width_of_hyperbolic_range_eV": 0.0, "absorption_of_a_small_sphere_in_water_um2_per_um3": {"400 to 700 nm": 19, "700 to 1350 nm": 7.3}, "mean_interband_ε2_from_800_to_2500_nm": 25}, "structure": {"cell": {"a": 3.574, "c": 14.354}, "sites": [["Y", "2g", 0, 0, 0.1295], ["Y", "2g", 0, 0, 0.3764], ["Ag", "1c", 0.5, 0.5, 0], ["Zn", "1d", 0.5, 0.5, 0.5], ["Zn", "2h", 0.5, 0.5, 0.2539]], "relaxed_in": "r²SCAN", "starting_structure": "a guess, made by putting other elements into a known structure and scaling its cell"}, "ground_state": {"method": "r²SCAN", "program": "dft", "energy_above_hull_meV_per_atom": 0, "magnetic_order": "none"}, "notes_on_the_results": {"notes": ["The free electrons' plasma energy is 3.67 eV (3.8 across c and 3.3 along c). The plasmon is given for light polarised across c, where the crystal conducts best. That polarisation's ε₁ first rises through zero at 1.30 eV, but with an ε₂ of 16 that is too damped to count as a plasmon. The lowest zero that is sharp, or has little loss, is the plasmon at 12.20 eV.", "Up to 8 eV, the mean ε₂ of the transitions between bands has a local peak of 6.4 at 6.5 eV. For light polarised across c, the ε₂ of the transitions between bands is already over 1 at 0.3 eV, the lowest energy that is looked at, so no onset is given. A clear window, in which it stays under 1 just above the plasmon, is looked for only where the plasmon lies under 5 eV.", "The absorption of a small sphere of it in water has no strong, clear peak between 0.5 and 5 eV, but rises to 110 μm² per μm³ by 5 eV. The sphere's plasmon needs ε₁ near −3.5 and a small ε₂.", "From 3.02 eV to 3.34 eV, ε₁ is negative for one polarisation and positive for another, and that is the widest of several such stretches. But to count as hyperbolic it has to be larger in size than ε₂ in both, and no such range is 0.05 eV wide. Within that stretch it comes nearest at 3.24 eV, where ε is 0.82 + 12i across c and −1.1 + 12i along c."]}, "run_times": {"this_property": ["r²SCAN single point with independent-particle optics (8 atoms, 324 k-points, 162-point k-mesh for the optics, 124 bands, k·p interpolation between the k-points): 1.8 min on 4 vCPUs (Intel Xeon)."]}}